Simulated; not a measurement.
{"material": "amorphous B₆₆Al₂₄Ba₁₀ oxide", "family": "silicate glasses and oxynitrides", "design": {"base": "B", "second": "Ba", "second_percent": 10, "third": "Al", "third_percent": 24, "fourth": null, "fourth_percent": 0, "nitrogen": 0}, "nominal_atomic_percent": {"Al": 9.8, "B": 26.94, "Ba": 4.08, "O": 59.18}, "method": "One cell of this glass, which learned potentials quenched from the melt and DFT then relaxed. One cell's values scatter about the glass's. Springs kept the hot anions from pairing. So fast a quench leaves more disorder than a real glass has, and the composition may really crystallise or unmix. VASP then calculated the cells in r²SCAN+rVV10 at one k-point, without spin. A cell counts as relaxed if no force is over 0.15 eV/Å. A learned potential proposes how the ions follow a strain or a field, and directions in which it slides are pinned. That can leave one cell's modulus a fifth too high. The moduli are Voigt's averages, an upper bound. Neighbours are counted within 1.32 times the cation's usual distance to its three nearest anions, and their means are over the cations. The mean bond length averages each kind of bond's median. The formation energy is from the elements' crystals and molecules, whose runs had their own cutoff and k-meshes, with no correction. The electrons' responses are plain r²SCAN's. The spectrum is of independent electrons on a finer mesh, with the empty bands raised by HSE06's shift. Tauc's line is fitted where α is 30,000 to 200,000 per cm, and no gap is given where it ends well below the cells' lowest transitions. The index is at 633 nm, from ε∞ in a finite field, with that spectrum's dispersion.", "check_against_measurements": {"summary": "Against measurements on dense films and bulk glasses of oxides and oxynitrides, this method's mean error, and its root-mean-square error in a change, were: density 1% low and 5% (45 cases); Young's modulus 18% low and 21% (29 cases); index 1% high and 3% (34 cases); dielectric constant κ 3% low and 37% (76 cases); Tauc gap 13% low and 23% (31 cases, and 1 with no value). Over amorphous materials of all sorts, they were 1% high and 2% for 50 bond lengths, and 1% high and 13% for 53 coordination numbers. No formation energy or thermal conductivity was compared.", "properties": {"density": {"bar": "met", "least_change_taken_as_resolved": "12%"}, "Young's modulus": {"bar": "missed, with an error in a change of 21% (23% among films), against a bar of 11% and 64% for predicting no change", "least_change_taken_as_resolved": "26%"}, "refractive index": {"bar": "missed, with an error in a change of 4.1% among films, against a bar of 3.5% and 19% for predicting no change", "least_change_taken_as_resolved": "7%"}, "dielectric constant κ": {"bar": "missed, with an error in a change of 37% (45% among films), against a bar of 15% and 90% for predicting no change", "least_change_taken_as_resolved": "57%"}, "Tauc gap": {"bar": "missed, with an error in a change of 23%, against a bar of 9% and 39% for predicting no change", "least_change_taken_as_resolved": "26%"}, "mean bond length": {"bar": "missed, with an error in a change of 2.7% among films, against a bar of 2% and 22% for predicting no change", "least_change_taken_as_resolved": "4%"}, "mean coordination number": {"bar": "missed, with an error in a change of 13% (15% among films), against a bar of 10% and 69% for predicting no change", "least_change_taken_as_resolved": "17%"}}}, "atoms_in_the_cell": {"Al": 9, "B": 27, "Ba": 4, "O": 58}, "density_g_per_cm3": 2.78, "mean_coordination": 3.975, "mean_bond_length_angstrom": 1.836, "formation_energy_ev_per_atom": -2.767, "failures": ["It gave no elastic constants. They came out unstable, which this method's noise can cause."], "structure_from_the_learned_potential": {"cubic_cell_side_angstrom": 10.813, "positions_angstrom": {"Al": [[1.386, 7.432, 1.199], [2.14, 4.021, 7.087], [7.863, 5.072, 3.451], [9.6, 5.351, 0.502], [2.066, 1.667, 3.4], [4.953, 5.142, 2.3], [2.224, 4.696, 3.829], [6.877, 7.482, 1.607], [6.651, 2.329, 4.995]], "B": [[4.781, 3.42, 6.664], [7.005, 10.222, 10.106], [4.732, 3.005, 0.61], [1.909, 8.766, 8.24], [4.053, 5.348, 5.266], [8.555, 9.179, 3.31], [3.848, 7.735, 4.979], [7.464, 10.655, 7.674], [3.751, 5.071, 10.671], [8.07, 4.314, 9.608], [2.634, 6.89, 9.441], [10.738, 9.202, 2.607], [6.073, 1.445, 7.74], [5.256, 1.035, 10.005], [10.678, 5.504, 2.685], [0.47, 2.198, 8.483], [1.865, 8.136, 3.684], [4.678, 0.689, 3.67], [1.263, 1.555, 6.123], [7.355, 6.483, 10.338], [5.204, 9.125, 3.257], [0.081, 1.242, 1.48], [0.396, 4.651, 9.008], [8.068, 10.562, 5.381], [1.912, 0.25, 8.016], [8.683, 2.243, 8.331], [7.671, 6.686, 5.82]], "Ba": [[10.081, 10.023, 9.946], [5.317, 8.344, 8.143], [7.385, 1.555, 1.971], [0.12, 7.058, 6.241]], "O": [[3.938, 5.323, 3.765], [5.012, 4.417, 5.766], [4.342, 6.692, 5.715], [6.594, 5.842, 2.466], [6.077, 0.088, 7.267], [0.282, 8.819, 1.362], [5.627, 10.513, 10.034], [0.61, 8.734, 3.746], [9.393, 5.028, 2.497], [1.081, 1.77, 4.843], [5.513, 10.473, 3.209], [3.324, 5.715, 9.51], [1.972, 7.498, 10.427], [1.109, 0.881, 2.115], [3.67, 3.245, 7.375], [8.411, 6.669, 0.399], [9.631, 9.971, 2.867], [2.705, 7.589, 8.234], [3.92, 5.735, 1.011], [0.605, 8.745, 8.017], [8.328, 3.551, 8.488], [7.443, 3.545, 4.06], [7.285, 7.248, 6.847], [0.32, 5.992, 1.46], [1.013, 5.135, 7.851], [9.872, 1.468, 0.812], [7.741, 10.328, 0.369], [2.252, 3.295, 2.899], [7.597, 9.83, 8.872], [0.979, 2.6, 7.048], [8.51, 3.991, 0.036], [0.625, 5.502, 3.793], [5.346, 1.783, 8.888], [8.039, 9.466, 4.537], [10.493, 5.475, 9.778], [2.626, 9.939, 8.438], [3.995, 3.722, 10.523], [4.653, 8.681, 4.471], [2.58, 4.893, 5.589], [5.336, 3.523, 1.694], [7.625, 1.37, 8.079], [5.474, 8.301, 2.261], [5.292, 1.83, 4.054], [6.327, 7.321, 10.623], [7.337, 5.483, 9.388], [8.172, 8.123, 2.606], [0.608, 3.321, 9.318], [4.964, 1.641, 0.388], [8.296, 6.118, 4.86], [5.883, 2.494, 6.69], [8.347, 10.224, 6.688], [9.91, 1.689, 8.343], [7.795, 0.999, 4.965], [2.456, 7.9, 4.914], [2.411, 7.651, 2.573], [3.349, 0.545, 3.606], [1.284, 1.049, 8.914], [1.812, 0.421, 6.663]]}}, "structure_relaxed_by_dft": {"cubic_cell_side_angstrom": 10.632, "positions_angstrom": {"Al": [[1.473, 7.445, 1.185], [2.129, 4.024, 6.98], [7.729, 4.984, 3.334], [9.439, 5.321, 0.511], [1.973, 1.761, 3.103], [4.933, 5.24, 2.177], [2.302, 4.711, 3.726], [6.98, 7.633, 1.457], [6.494, 2.316, 4.969]], "B": [[4.779, 3.426, 6.678], [6.788, 9.707, 10.16], [4.521, 2.959, 0.711], [1.933, 8.599, 7.872], [4.108, 5.301, 5.2], [8.484, 8.981, 3.371], [3.838, 7.68, 4.966], [7.313, 10.422, 7.727], [3.45, 4.948, 10.548], [7.951, 4.177, 9.462], [2.429, 6.769, 9.217], [10.582, 9.186, 2.612], [5.937, 1.384, 7.758], [5.095, 0.958, 10.021], [10.569, 5.505, 2.632], [0.528, 2.107, 8.246], [1.89, 8.134, 3.692], [4.52, 0.736, 3.549], [1.325, 1.583, 5.859], [7.139, 6.34, 10.107], [5.183, 9.023, 3.234], [10.524, 1.194, 1.097], [0.342, 4.564, 8.803], [7.9, 10.339, 5.425], [2.022, 0.235, 7.707], [8.604, 2.115, 8.216], [7.503, 6.493, 5.83]], "Ba": [[9.927, 9.438, 9.643], [5.177, 8.134, 7.986], [7.25, 1.469, 1.983], [10.572, 6.932, 5.989]], "O": [[4.009, 5.339, 3.707], [5.071, 4.368, 5.722], [4.385, 6.644, 5.688], [6.592, 5.807, 2.289], [5.934, 0.026, 7.288], [0.351, 8.833, 1.374], [5.513, 10.273, 10.134], [0.632, 8.725, 3.757], [9.306, 4.968, 2.441], [1.07, 1.833, 4.594], [5.441, 10.384, 3.118], [2.96, 5.521, 9.375], [1.847, 7.54, 10.154], [0.914, 1.152, 1.821], [3.666, 3.334, 7.393], [8.256, 6.645, 0.28], [9.44, 9.914, 2.891], [2.6, 7.355, 7.968], [3.692, 5.712, 1.003], [0.637, 8.682, 7.614], [8.296, 3.436, 8.354], [7.331, 3.411, 3.906], [7.296, 7.101, 6.887], [0.363, 6.04, 1.424], [0.871, 5.067, 7.61], [9.483, 1.103, 0.412], [7.425, 9.335, 0.637], [2.28, 3.39, 2.687], [7.427, 9.558, 8.913], [1.031, 2.578, 6.832], [8.395, 3.909, 0.089], [0.698, 5.511, 3.742], [5.181, 1.695, 8.893], [7.909, 9.238, 4.579], [10.316, 5.405, 9.612], [2.74, 9.712, 8.07], [3.682, 3.597, 10.471], [4.598, 8.667, 4.463], [2.651, 4.83, 5.484], [5.251, 3.565, 1.661], [7.493, 1.264, 8.179], [5.506, 8.138, 2.315], [5.05, 1.834, 4.138], [6.099, 7.153, 10.359], [7.147, 5.286, 9.22], [8.278, 7.845, 2.71], [0.596, 3.235, 9.11], [4.749, 1.58, 0.561], [8.047, 5.901, 4.842], [5.83, 2.447, 6.721], [8.202, 9.998, 6.734], [9.813, 1.551, 8.073], [7.591, 0.944, 4.996], [2.445, 7.811, 4.922], [2.469, 7.7, 2.572], [3.221, 0.581, 3.244], [1.39, 0.982, 8.644], [1.943, 0.46, 6.354]]}}, "run_times": ["melt and quench on the learned potential PET-MAD-S 1.6 (with VASP's single points, to correct its pressure), 6 runs (98 to 103 atoms): 6,654 to 9,600 s each on 4 vCPUs (AMD EPYC).", "r²SCAN+rVV10 relaxation in VASP, 6 runs (98 to 103 atoms): 292 to 955 s each on 16 vCPUs (AMD EPYC, Intel Xeon).", "r²SCAN response to a field in VASP, 4 runs (98 to 103 atoms): 756 to 1,403 s each on 16 vCPUs (AMD EPYC, Intel Xeon).", "r²SCAN+rVV10 force constants in VASP, 4 runs (98 to 103 atoms): 419 to 661 s each on 16 vCPUs (AMD EPYC, Intel Xeon).", "r²SCAN+rVV10 elastic constants in VASP, 4 runs (98 to 103 atoms): 657 to 925 s each on 16 vCPUs (AMD EPYC, Intel Xeon).", "HSE06 levels in VASP, 4 runs (98 to 103 atoms): 103 to 179 s each on 16 vCPUs (AMD EPYC, Intel Xeon).", "r²SCAN optical spectrum in VASP, 4 runs (98 to 103 atoms): 346 to 581 s each on 16 vCPUs (AMD EPYC, Intel Xeon).", "r²SCAN+rVV10 elastic constants in VASP, with no result, 2 runs: 864 to 2,268 s each on 16 vCPUs (AMD EPYC)."]}